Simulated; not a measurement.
{"formula": "Mg5Ag6In", "space_group": "Immm", "property": "relaxed structure and formation energy", "method": {"name": "r²SCAN", "program": "dft", "known_error": "On alloys and other crystals with few anions or none in our tests, it missed measured formation enthalpies by 0.05 eV per atom and volumes by 1.5% on average. Its competing phases and elements may have used any of our builds. Put on one zero, their energies agreed within 0.13 meV per atom in nine of ten, but about one magnetic run in fifty ended in another state."}, "notes": ["A learned potential took the relaxation's first steps, and DFT finished it. No distortion of lower symmetry was looked for, except any that an order of spins or orbitals brings, so the crystal may be unstable against one.", "The hull is built from a list of measured and predicted phases of these elements, in the same method. Most of those were relaxed by a learned potential and then loosely by DFT, which in a few left the potential's cell as it was.", "In our tests the cohesive energies of 22 transition metals missed by 0.4 eV per atom on average, and a compound carries its elements' errors in proportion.", "The states at the Fermi level are averaged over about 0.1 eV.", "A label such as Mg1 counts that element's sites, in the structure's order.", "The formation energy is relative to hcp Mg, fcc Ag and tetragonal In.", "Our list of phases has no other structure of this formula, so none was compared."], "structure": {"cell": {"a": 4.659, "b": 6.746, "c": 13.931}, "sites": [["Mg", "2a", 0, 0, 0], ["Mg", "4i", 0, 0, 0.3348], ["Mg", "4j", 0.5, 0, 0.168], ["Ag", "4h", 0, 0.2611, 0.5], ["Ag", "8l", 0, 0.2442, 0.1695], ["In", "2d", 0.5, 0, 0.5]], "relaxed_in": "r²SCAN", "before_relaxation": {"source": "a calculated one from the Alexandria database", "space_group": "Immm", "cell": {"a": 4.688, "b": 6.876, "c": 13.966}, "sites": [["Mg", "2a", 0, 0, 0], ["Mg", "4i", 0, 0, 0.3358], ["Mg", "4j", 0.5, 0, 0.1686], ["Ag", "4h", 0, 0.2635, 0.5], ["Ag", "8l", 0, 0.2425, 0.1698], ["In", "2d", 0.5, 0, 0.5]]}}, "values": {"formation_energy_eV_per_atom": -0.199, "energy_above_hull_meV_per_atom": 0, "cohesive_energy_eV_per_atom": 2.55, "band_gap_eV": 0.0, "states_at_fermi_level_per_eV_per_atom": 0.25, "unenhanced_sommerfeld_coefficient_mJ_per_K2_per_mol_of_atoms": 0.59, "density_g_per_cm3": 6.7, "volume_Å3_per_atom": 18.24, "magnetic_order": "none", "dimensions_of_bonding": 3, "is_polar": false, "nearest_neighbours_Å": {"Mg–Ag": 2.83, "Ag–In": 2.92}, "neighbours": {"Mg1": "8 Ag (4 at 2.83 and 4 at 2.88 Å), 4 Mg at 3.30 Å and 2 In at 3.37 Å", "Mg2": "8 Ag (2 at 2.83 and 6 at 2.90 Å), 2 In at 3.27 Å and 4 Mg (2 at 3.29 and 2 at 3.37 Å)", "Mg3": "8 Ag (2 at 2.84 and 6 at 2.85 Å) and 6 Mg (2 at 3.29, 2 at 3.30 and 2 at 3.37 Å)", "Ag1": "6 Mg (2 at 2.83, 2 at 2.84 and 2 at 2.90 Å), 2 In at 2.92 Å and 5 Ag (1 at 3.22 and 4 at 3.32 Å)", "Ag2": "7 Mg at 2.83 to 2.90 Å, 1 In at 2.92 Å and 5 Ag (2 at 3.24, 1 at 3.29 and 2 at 3.32 Å)", "In": "8 Ag at 2.92 Å and 6 Mg (4 at 3.27 and 2 at 3.37 Å)"}, "lowest_mixture_of_other_formulas": [{"formula": "Mg3Ag4In", "space_group": "R-3m", "share_of_atoms": 0.667, "formation_energy_eV_per_atom": -0.188, "structure_is_from": "the Materials Project"}, {"formula": "MgAg", "space_group": "Pm-3m", "share_of_atoms": 0.333, "formation_energy_eV_per_atom": -0.211, "structure_is_from": "the Materials Project"}], "energy_above_that_mixture_meV_per_atom": -3}, "notes_on_the_results": {"notes": ["The relaxed crystal is itself among the listed phases, one from Alexandria.", "No lower state came from starting with parallel spins."]}, "run_times": {"relaxation_and_ground_state": ["The learned potential PET-MAD, first guess at the structure, which DFT may not use (12 atoms): 15 s on 4 vCPUs (Intel Xeon).", "r²SCAN single point, 4 runs (12 atoms): from 18 s (144 k-points, light settings) to 33 s (48 k-points, spin-polarised) on 4 vCPUs (Intel Xeon), summing to 1.7 min.", "r²SCAN single point (12 atoms, 432 k-points): 16 s on 16 vCPUs (Intel Xeon).", "r²SCAN relaxation, 2 runs (12 atoms, 4 steps): 7 s (200 k-points) and 10 s (432 k-points) on 16 vCPUs (AMD EPYC).", "r²SCAN single point with band energies (12 atoms, 192 k-points, bands at 175 k-points): 9 s on 16 vCPUs (AMD EPYC).", "Together these used 19 vCPU-minutes."]}}